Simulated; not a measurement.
{"formula": "SrZrO3", "space_group": "Pnma", "property": "point defect", "of": {"defect": "Nb on Zr's site"}, "method": {"name": "DD-RSH-CAM supercell at one k-point, with the atoms relaxed from where r²SCAN left them after a search in PBEsol, and corrected for its size, with r²SCAN's changes of energy in a larger supercell of 200 atoms", "program": "VASP 6.6.1, with our DFT code for the band gap and the permittivities, and pydefect 0.10.1 for the correction", "known_error": "Seventeen donors' levels were 0.19 eV from measured ones on average, but the six deeper than 0.1 eV were 0.4 off and the worst 1.7; those tests had no larger supercell and no relaxation in the hybrid."}, "notes": ["Charges from +1 to −3 were calculated, in a supercell of 80 atoms whose images lie 11.6 Å apart. There, at one mean-value k-point, away from Γ, VASP relaxed 26 defect structures with PBEsol, and then, with r²SCAN, the best at each charge that the defect held. A relaxation stops, often at its first step in the second functional, once it is predicted to gain under 4 meV more in the first or 8 meV in the second, and that gain is counted. One that runs out of steps may have up to 50 meV left. The size correction (after Kumagai and Oba) uses a static permittivity of 33 to 38 by axis.", "Where Nb has a partly filled d or f shell, its levels are less sure, since its starting structures and spins come from semilocal functionals, and a hybrid too can misplace such a shell.", "Each charge's spin was chosen at a k-point that splits degenerate levels, and in PBEsol unless another came close there, so a higher one may be the true one. Only the nearest neighbours are listed, so longer bonds may be left out.", "The remaining notes are on the crystal's structure and ground state.", "The gap in r²SCAN is typically 20 to 30% too narrow, by our tests."], "values": {"host_band_gap_eV": 6.59, "stable_charges": [1, 0, -1, -2], "transition_levels": [{"charges": "+1/0", "above_valence_band_eV": 4.86, "below_conduction_band_eV": 1.73}, {"charges": "0/-1", "above_valence_band_eV": 5.37, "below_conduction_band_eV": 1.22}, {"charges": "-1/-2", "above_valence_band_eV": 5.95, "below_conduction_band_eV": 0.64}], "capture_of_a_carrier": {"charge_before": 0, "captures": "hole", "zero_phonon_line_eV": 4.86, "relaxation_energy_eV": 1.11, "mean_phonon_energy_meV": 87, "huang_rhys_factor": 12.7, "classical_barrier_to_nonradiative_capture_eV": 3.16, "emission_peak_if_radiative_eV": 3.75, "emission_width_at_300_K_eV": 0.76}}, "structure": {"cell": {"a": 5.839, "b": 8.209, "c": 5.794}, "sites": [["Sr", "4c", 0.0303, 0.25, 0.4933], ["Zr", "4a", 0, 0, 0], ["O", "4c", 0.4814, 0.25, 0.5744], ["O", "8d", 0.2147, 0.5393, 0.7145]], "relaxed_in": "r²SCAN", "starting_structure": "a measured one from the Crystallography Open Database"}, "ground_state": {"method": "r²SCAN", "program": "our DFT code", "energy_above_hull_meV_per_atom": 0, "magnetic_order": "none"}, "notes_on_the_results": {"notes": ["VASP then relaxed the perfect cell and six of the defect's structures in DD-RSH-CAM, on the same lattice. The perfect cell's atoms moved by up to 0.03 Å, which gained 0.08 eV, and the defect's structures were given the same moves beforehand. The valence-band top is the perfect cell's highest level, moved by r²SCAN's step from its k-point to the true top. The gap of 6.59 eV is DD-RSH-CAM's by our DFT code on r²SCAN's structure, less the 0.01 eV by which relaxing narrowed it at the cell's k-point. DD-RSH-CAM's share of exact exchange falls from 100% at short range to 24% at long range, which is the inverse of the crystal's electronic permittivity, and is half way between at 0.3 Å. Where a band edge is made of d levels whose shell isn't full, DD-RSH-CAM's gap can be far too wide: by 1 to 3 eV in the monoxides from MnO to NiO (Liu et al., 2020, J. Phys.: Condens. Matter 32, 015502). In our tests it is 0.7 eV too wide in TiO₂, whose shell is empty, and in LiCoO₂, whose cobalt has no moment, it is 6.5 eV where HSE06 gives 4.2.", "With r²SCAN, VASP also relaxed the states that are stable or nearly so in a larger supercell, of 200 atoms whose images lie 15.4 Å apart, and corrected them likewise. That changed their energies by −0.01 eV at +1, 0.00 eV at 0, +0.02 eV at −1 and −0.06 eV at −2. DD-RSH-CAM wasn't run in that cell, and its energies at those charges are given the same changes.", "As the Fermi level rises through the gap, the defect's charge goes from +1 to 0, then −1, then −2. (+1/0) lies 4.86 eV above the valence-band top and 1.73 eV below the conduction-band bottom. (0/−1) lies 5.37 eV above the valence-band top and 1.22 eV below the conduction-band bottom. (−1/−2) lies 5.95 eV above the valence-band top and 0.64 eV below the conduction-band bottom.", "Counting from the valence-band top, the study from r²SCAN's energies, in HSE06's gap of 5.3 eV, has (+1/0) at 4.35 eV; (0/−1) at 4.70 eV; (−1/−2) at 5.06 eV. That puts (+1/0) 0.96 eV, (0/−1) 0.61 eV and (−1/−2) 0.26 eV below HSE06's conduction-band bottom.", "At a charge of +1, it has 6 O at 2.01 Å, where Zr had 6 O at 2.10 Å. At a charge of 0, with one unpaired electron and 91% of the atoms' spin on one Nb, it has 6 O at 2.06 to 2.09 Å, where Zr had 6 O at 2.10 Å. At a charge of −1, with two unpaired electrons and 90% of the atoms' spin on one Nb, it has 6 O at 2.12 to 2.16 Å, where Zr had 6 O at 2.10 Å. At a charge of −2, with three unpaired electrons and 87% of the atoms' spin on one Nb, it has 6 O at 2.20 Å, where Zr had 6 O at 2.10 Å.", "The defect's own relaxation in DD-RSH-CAM gained 0.01 eV at +1, 0.01 eV at 0, 0.06 eV at −1, 0.23 eV at −2 and 0.24 eV at −3.", "At a charge of 0 the defect can capture a hole from the valence-band top, which frees 4.86 eV. The atoms then move, by 1.5 amu^½ Å in mass-weighted distance, and give 1.11 eV to phonons, so the emission peaks at 3.75 eV. Of that relaxation, 0.41 eV is the correction for the cell's size, mostly for the ions' polarisation beyond it. The motion and its forces are only those within the cell. By the forces that set off that motion, the phonons' mean energy is 87 meV, and so the Huang–Rhys factor is 13. That makes the band 0.73 eV wide at half its height in the cold, and 0.76 eV at 300 K. The two states' parabolas cross 3.2 eV up, which is the classical barrier to capture without light. Any error in DD-RSH-CAM's gap passes into these energies. Stiff modes rule the phonons' mean energy, so the Huang–Rhys factor is a lower bound. This isn't the light of a transition within Nb's own d or f shells, which wasn't calculated. This hybrid's light wasn't checked against measurement."]}, "run_times": {"this_property": ["Our DFT code, r²SCAN DFPT permittivity and Born charges with their ground state (20 atoms, 36 k-points, further k-points of its own for the field's response): 1.8 min on 4 vCPUs (Intel Xeon).", "Our DFT code, RPA@r²SCAN dielectric matrix at one q-point with its ground state (20 atoms, 2 k-points, 1,159 empty bands, 150 eV screening cutoff): 16 s on 16 vCPUs (AMD EPYC).", "Our DFT code, DD-RSH-CAM single point (20 atoms, 24 k-points): 35 s on 16 vCPUs (AMD EPYC).", "Our DFT code, DD-RSH-CAM's screened stand-in single point with band energies (20 atoms, 24 k-points, bands at 7 k-points): 96 s on 16 vCPUs (AMD EPYC).", "Our DFT code, r²SCAN single point (20 atoms, 36 k-points): 6 s on 4 vCPUs (Intel Xeon 6975P-C).", "Our DFT code, HSE06 single point with band energies (20 atoms, 24 k-points, bands at 7 k-points): 3.4 min on 16 vCPUs (Intel Xeon).", "Our DFT code, r²SCAN single point with band energies (20 atoms, 64 k-points, bands at 4 k-points): 8 s on 4 vCPUs (AMD EPYC 9R45).", "Our DFT code, r²SCAN DFPT Γ-point phonons, permittivity and Born charges with their ground state (20 atoms, 36 k-points, further k-points of its own for the field's response): 36 s on 16 vCPUs (Intel Xeon).", "pydefect, finite-size charge corrections, 39 runs: 2 to 3 s each on 4 vCPUs, summing to 86 s.", "Its runs, timed or not, include those on the perfect crystal, and the semilocal search for the defect's structures."]}}